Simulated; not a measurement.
{"formula": "TiPtSi", "space_group": "P2_1/m", "property": "plasma frequency and Fermi velocity", "method": {"name": "r²SCAN", "program": "The DFT code and BoltzTraP2 26.3.1", "known_error": "In our tests on 28 metals, its plasma frequencies missed the measured ones by 13% in the median and were mostly too high, most of all in the magnets Fe and FeSn, at 1.7 and 2.6 times the measured."}, "notes": ["BoltzTraP2 interpolated the bands from 4236 irreducible k-points. The sums over the Fermi surface are at 300 K, without spin–orbit coupling. The plasma frequency is Drude's, unscreened. All electrons are taken to have one mean free path λ, which isn't calculated. Correlations that make electrons heavier are left out."], "caution": "The crystal's structure or ground state is in some doubt; see the notes after the results.", "values": {"plasma_frequency_eV": 1.66, "rms_fermi_velocity_1e5_m_per_s": 2.02, "resistivity_times_mean_free_path_1e-16_ohm_m2": 39.8, "lowest_plasma_frequency_eV": 1.12, "highest_plasma_frequency_eV": 2.3, "resistivity_times_mean_free_path_along_best_axis_1e-16_ohm_m2": 23.2, "resistivity_times_mean_free_path_along_worst_axis_1e-16_ohm_m2": 73.8}, "structure": {"cell": {"a": 6.405, "b": 3.79, "c": 10.968, "beta": 90.36}, "sites": [["Ti", "2e", 0.0203, 0.25, 0.2106], ["Ti", "2e", 0.5304, 0.25, 0.1167], ["Ti", "2e", 0.6502, 0.25, 0.4214], ["Pt", "2e", 0.0156, 0.25, 0.5939], ["Pt", "2e", 0.1493, 0.25, 0.958], ["Pt", "2e", 0.6321, 0.25, 0.7078], ["Si", "2e", 0.2466, 0.25, 0.417], ["Si", "2e", 0.2705, 0.25, 0.7515], ["Si", "2e", 0.7557, 0.25, 0.915]], "relaxed_in": "r²SCAN", "starting_structure": "a calculated one from the Alexandria database"}, "ground_state": {"method": "r²SCAN", "program": "dft", "energy_above_hull_meV_per_atom": 16, "magnetic_order": "none"}, "notes_on_the_results": {"notes": ["The plasma frequency is 2.30 eV along b, 1.31 at 7° from c and 1.12 at 7° from the normal to the bc plane, with a root mean square of 1.66. On their own k-mesh, these sums have 0.38 states per eV and atom at the Fermi level.", "The resistivity times λ is 23.2 × 10⁻¹⁶ Ω m² along b, 53.5 at 6° from c and 73.8 at 6° from the normal to the bc plane, with a harmonic mean of 39.8.", "The remaining notes are on the crystal's structure and ground state.", "The crystal lies 16 meV per atom above another structure of this formula, one from the Materials Project in space group Pnma."]}, "run_times": {"this_property": ["r²SCAN single point with band energies, 13 runs (18 atoms, 180 k-points): from 22 s (bands at 320 k-points) to 2.0 min (bands at 1,059 k-points) on 16 vCPUs, summing to 12 min.", "BoltzTraP2, band interpolation and Boltzmann transport, 4 runs (18 atoms, 8 bands): from 3 s (80 irreducible k-points) to 12 s (1,526 irreducible k-points) on 4 vCPUs (AMD EPYC), summing to 22 s.", "BoltzTraP2, band interpolation and Boltzmann transport (18 atoms, 8 bands, 4,236 irreducible k-points): 45 s on 32 vCPUs (AMD EPYC).", "Together these used 3.7 vCPU-hours."]}}